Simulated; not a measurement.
{"formula": "Pb3GeO5", "space_group": "P2_1", "property": "doping limits", "method": {"name": "r²SCAN supercells of the charged native defects, at one k-point, corrected for their size, and set against HSE06's band edges", "program": "VASP 6.6.1, with our DFT code for the band edges and the permittivity, and pydefect 0.10.1 for the correction", "known_error": "Where two crystals' limits differed by 0.75 eV or more, the one with the lower value had reached the higher measured carrier density in 26 of 26 p-type pairs, mostly against three oxides, and 36 of 47 n-type ones, and in wide gaps the limits can be too hopeful by 0.7 eV or more."}, "notes": ["The limits are from vacancies of Pb, Ge and O; the vacancy of a whole GeO₄ ion; interstitial Pb, Ge and O; the antisites O on Pb, O on Ge, Pb on O, Ge on O and Ge on Pb. Of the sites of O, only three were calculated. Net charges are in brackets, with any spin. With its electrons paired, each is taken at its usual charges, or, if it has none, at growing charges of both signs, up to one that is too great for it, and beyond 4 only as far as its ions' full charges lead. Unpaired electrons are tried where one of those states has a level for them. A listed state needn't be the defect's stable one anywhere in the gap, and at a high charge may include carriers that the host traps beside it. No molecular ion was calculated as an interstitial. The supercell has 72 atoms, and its images lie 11.1 Å apart. There, at one mean-value k-point, away from Γ, VASP relaxed 141 defect structures with PBEsol, and then, with r²SCAN, each defect's best at each charge that it held. A relaxation stops, often at its first step in the second functional, once it is predicted to gain under 4 meV more in the first or 8 meV in the second, and that gain is counted. One that runs out of steps may have up to 50 meV left. The size correction (after Kumagai and Oba) uses a static permittivity of 12 to 28 by axis.", "A limit is the Fermi level at which the first of these native defects costs nothing, and says nothing of whether a dopant dissolves or is shallow.", "The remaining notes are on the crystal's structure and ground state.", "The gap in r²SCAN is typically 20 to 30% too narrow, by our tests.", "With spin–orbit coupling a gap in r²SCAN is usually too narrow, so it needn't be nearer the real one than the gap without."], "caution": "Some of these results are doubtful; see the notes after them.", "values": {"host_band_gap_eV": 3.31, "p_type_limit_above_valence_band_eV": null, "n_type_limit_below_conduction_band_eV": 0.33, "growth_for_these_limits": "the best for each doping"}, "structure": {"cell": {"a": 5.314, "b": 10.552, "c": 5.543, "beta": 93.17}, "sites": [["Pb", "2a", 0.0058, 0, 0.019], ["Pb", "2a", 0.0146, 0.7332, 0.4953], ["Pb", "2a", 0.476, 0.2487, 0.0526], ["Ge", "2a", 0.4758, 0.0082, 0.5536], ["O", "2a", 0.1248, 0.6936, 0.8933], ["O", "2a", 0.2, 0.5434, 0.4029], ["O", "2a", 0.3332, 0.0691, 0.8109], ["O", "2a", 0.3296, 0.0904, 0.3058], ["O", "2a", 0.4265, 0.8446, 0.5323]], "relaxed_in": "r²SCAN", "starting_structure": "a measured one from the Crystallography Open Database"}, "ground_state": {"method": "r²SCAN", "program": "our DFT code", "energy_above_hull_meV_per_atom": 0, "magnetic_order": "none"}, "notes_on_the_results": {"notes": ["Aligned by the mean electrostatic potential, HSE06's valence-band top lies 0.41 eV below r²SCAN's, and its conduction-band bottom 0.14 eV above r²SCAN's, whose gap is 2.76 eV with the supercell's settings. These values leave out spin–orbit coupling, which narrows the ground state's gap by 0.17 eV. The chemical potentials are bounded by the crystal's competing phases, calculated in our DFT code with r²SCAN at 0 K, and by O₂ at 1000 K and 1 bar, with free energies from CODATA and the NIST-JANAF tables. Any lower form of its own formula is ignored.", "p-type limit: not settled, since the whole cell rearranged around one form of Pb on O (4+), which might pin first. The structures that did settle put it at 0.75 eV or more, counted from the valence-band top into the gap. With the Fermi level at that value, the GeO₄ vacancy (4+) costs nothing. This is with chemical potentials, counted from the elements at 0 K, of −1.41 eV for Pb, −3.53 eV for Ge and −1.10 eV for O, in equilibrium with O₂ gas at 1000 K and 1 bar and solid Pb₅Ge₃O₁₁ from the Materials Project.", "In that growth, with the Fermi level at the valence-band top, the formation energies, in the order in which the donors would pin it, are −2.99 eV for the GeO₄ vacancy (4+), −1.04 eV for the O vacancy (2+), −0.90 eV for Ge on Pb (2+), −1.53 eV for interstitial Ge (4+), −1.21 eV for Pb on O (4+), −0.31 eV for interstitial Pb (4+), −0.11 eV for interstitial Pb (3+, spin 1/2), 0.32 eV for Pb on O (3+, spin 1/2), 0.40 eV for interstitial Ge (3+, spin 1/2), 0.28 eV for interstitial Pb (2+), 0.89 eV for Ge on O (4+), 0.62 eV for the O vacancy (+, spin 1/2), 1.39 eV for interstitial Ge (2+), 2.32 eV for Ge on O (3+, spin 1/2), 1.80 eV for Pb on O (2+), 3.43 eV for Ge on O (2+), 4.65 eV for O on Pb (2+), 3.07 eV for interstitial Pb (+, spin 1/2), 4.33 eV for O on Pb (+, spin 1/2) and 6.34 eV for Ge on O (+, spin 1/2). Where a defect costs more at a greater charge, by these energies it never takes that charge with the Fermi level in the gap. For a lower form of O on Pb (2+), O on Pb (4+), O on Ge (2+), O on Ge (4+), a lower form of Pb on O (2+) and Pb on O (+) there is only a rough estimate from PBEsol, by which each would pin the Fermi level later. Around the GeO₄ vacancy (4+), its 10 nearest Pb (at first 3.47 to 4.11 Å away) move by up to 0.6 Å outwards and 0.1 Å inwards, counted from where the ion's middle was.", "n-type limit: 0.33 eV, counted from the conduction-band bottom into the gap. With the Fermi level there, the Pb vacancy (2−) costs nothing. This is in the growth that favours n-type doping most, with chemical potentials, counted from the elements at 0 K, of 0.00 eV for Pb, −0.71 eV for Ge and −2.51 eV for O, in equilibrium with elemental Pb and solid Pb₅Ge₃O₁₁ from the Materials Project.", "In that growth, with the Fermi level at the conduction-band bottom, the formation energies, in the order in which the acceptors would pin it, are −0.66 eV for the Pb vacancy (2−), −0.49 eV for interstitial O (2−), −0.78 eV for O on Pb (4−), −0.31 eV for the Ge vacancy (4−), 1.03 eV for O on Pb (3−, spin 1/2), 1.75 eV for the Ge vacancy (3−, spin 1/2), 2.90 eV for Ge on O (4−), 2.92 eV for Pb on O (4−), 3.02 eV for O on Ge (4−), 1.62 eV for Ge on O (2−), 1.71 eV for Pb on O (2−), 2.61 eV for Ge on O (3−, spin 1/2), 2.91 eV for Pb on O (3−, spin 1/2), 2.52 eV for O on Pb (2−), 4.71 eV for O on Ge (3−, spin 1/2), 1.61 eV for interstitial O (−, spin 1/2), 1.86 eV for the Pb vacancy (−, spin 1/2), 2.52 eV for Pb on O (−, spin 1/2), 2.58 eV for Ge on O (−, spin 1/2), 6.30 eV for O on Ge (2−), 4.73 eV for O on Pb (−, spin 1/2) and 8.37 eV for O on Ge (−, spin 1/2). Where a defect costs more at a greater charge, by these energies it never takes that charge with the Fermi level in the gap. For O on Ge (6−) and Pb on O (5−) there is only a rough estimate from PBEsol, by which each would pin the Fermi level later. Around the Pb vacancy (2−), its 4 nearest O (at first 2.22 to 2.57 Å away) move by 0.1 to 0.4 Å outwards.", "HSE06 often falls short in a gap this wide. DD-RSH-CAM, a hybrid whose exact exchange follows the crystal's screening in r²SCAN, puts the band edges 4.0 eV apart, by our DFT code and without spin–orbit coupling. In oxides that is often 0.5 eV or more too wide. With its edges in place of HSE06's, the same defects would give an n-type limit of 0.53 eV. In our tests on four oxides and nitrides, published n-type limits lay within about 0.2 eV of DD-RSH-CAM's, and three p-type ones between the two hybrids'.", "Ge on O (6+) and Ge on O (5+) are left out, since each doesn't hold that charge here, and takes electrons from the valence band or from distant atoms. Whether a defect holds a charge was tested only in PBEsol or r²SCAN, so a state that is left out might be held with the Fermi level between r²SCAN's band edge and HSE06's. A hole or an electron in a wide orbital that is made of a band's own states is taken to move with that band's edge from r²SCAN to HSE06. The formation energies above include that change, which is 0.82 eV for O on Pb (2+), 0.41 eV for O on Pb (+, spin 1/2), 0.14 eV for Ge on O (+, spin 1/2), 0.27 eV for Ge on O (4−) and 0.14 eV for Ge on O (3−, spin 1/2).", "The remaining notes are on the crystal's structure and ground state.", "Learned potentials relaxed some other structures of this formula and put them higher, and DFT didn't calculate them, so one may still be lower."]}, "run_times": {"this_property": ["Our DFT code, r²SCAN single point (18 atoms, 36 k-points): 20 s on 4 vCPUs (Intel Xeon 6975P-C).", "Our DFT code, HSE06 single point with band energies (18 atoms, 45 k-points, bands at 2 k-points): 2.7 min on 16 vCPUs (AMD EPYC).", "Our DFT code, r²SCAN single point with band energies (18 atoms, 64 k-points, bands at 4 k-points): 16 s on 4 vCPUs (AMD EPYC).", "Our DFT code, r²SCAN DFPT Γ-point phonons, permittivity and Born charges with their ground state (18 atoms, 48 k-points, further k-points of its own for the field's response): 83 s on 16 vCPUs (AMD EPYC).", "pydefect, finite-size charge corrections, 184 runs: 2 to 3 s each on 4 vCPUs, summing to 7.3 min.", "Our DFT code, r²SCAN DFPT permittivity and Born charges with their ground state (18 atoms, 48 k-points, further k-points of its own for the field's response): 50 s on 4 vCPUs (AMD EPYC 9R45).", "Our DFT code, RPA@r²SCAN dielectric matrix at one q-point with its ground state (18 atoms, 3 k-points, 1,295 empty bands, 150 eV screening cutoff): 83 s on 16 vCPUs (Intel Xeon).", "Our DFT code, DD-RSH-CAM single point (18 atoms, 45 k-points): 2.9 min on 16 vCPUs (AMD EPYC).", "Our DFT code, DD-RSH-CAM's screened stand-in single point with band energies (18 atoms, 45 k-points, bands at 2 k-points): 7.0 min on 16 vCPUs (Intel Xeon).", "Its runs, timed or not, include those on the perfect crystal, and any on an element, but not those behind its hull of competing phases."]}}